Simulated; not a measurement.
{"formula": "TiTe2", "space_group": "R-3m", "property": "electric field gradients and quadrupole couplings", "method": {"name": "r²SCAN+rVV10", "program": "dft", "known_error": "In our tests on 74 crystals, 83 quadrupole couplings of various elements lay typically 10% from the measured ones, and within 25% four times in five, though small ones can be far off."}, "notes": ["The gradients are for atoms at rest. Vzz is the tensor's principal value of largest size. A coupling is the size of eQVzz/h, for the isotope's tabulated quadrupole moment Q (Stone, IAEA, INDC(NDS)-0833, 2021).", "Spin–orbit coupling is left out, which can move the gradients at and beside Te. In our tests it moved some heavy elements' by next to nothing, and Bi's in Bi₂Se₃ by over half."], "caution": "Some of these results are doubtful; see the notes after them.", "values": {"sites": {"Ti": {"Vzz_1e21_V_per_m2": -3.0, "asymmetry": 0.0, "Vzz_axis": "along c", "isotope": "49Ti", "quadrupole_coupling_size_MHz": 17.9, "highest_NQR_line_MHz": 3.84}, "Te": {"Vzz_1e21_V_per_m2": -12.3, "asymmetry": 0.01}}}, "structure": {"cell": {"a": 3.766, "c": 20.709}, "sites": [["Ti", "3a", 0, 0, 0], ["Te", "6c", 0, 0, 0.2507]], "relaxed_in": "r²SCAN+rVV10", "starting_structure": "a calculated one from the Alexandria database"}, "ground_state": {"method": "r²SCAN+rVV10", "program": "dft", "energy_above_hull_meV_per_atom": 12, "magnetic_order": "none"}, "notes_on_the_results": {"notes": ["At Te, a coarser mesh of k-points may change the gradient by up to a quarter, or by 0.04 × 10²¹ V/m² where it is small.", "The remaining notes are on the crystal's structure and ground state.", "The crystal's relaxation began in space group C2/m with 3 atoms in the primitive cell, and ended within 0.03 Å of the higher symmetry of space group R-3m.", "The crystal lies 12 meV per atom above another structure of this formula, in space group P-3m1."]}, "run_times": {"this_property": ["r²SCAN+rVV10 single point with electric field gradients, 2 runs (3 atoms): 26 s (4,840 k-points) and 36 s (12,716 k-points) on 16 vCPUs (AMD EPYC)."]}}